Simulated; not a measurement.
{"material": "amorphous SiO₂/largely crystalline HfO₂ with an oxide layer of 75% Nb and 25% Mg", "family": "dipole layers between amorphous silica and largely crystalline hafnia", "design": {"dopant": "Mg", "codopant": "Nb", "share": 75}, "added_cations_1e14_per_cm2": {"Mg": 1.81, "Nb": 5.44}, "method": "Learned potentials made this structure. NEP89 quenched the two films, and PET-MAD relaxed them, and then, with every mass set to 25 u, melted the middle of the stack at 5000 K, held it at 3200 K for 4.5 ps, cooled it to 1400 K in 9 ps and then to 100 K, and relaxed it. r²SCAN at 500 eV (PAW, Γ point, dipole correction) then relaxed it for up to 12 steps, towards 0.12 eV/Å. Atoms tagged 0 stayed where the potentials put them, and those tagged 2 moved as one body. The undoped stacks' and crystalline oxides' values were calculated beforehand in the DFT code, with the same PAW files. A threshold shift is the vacuum step of a blank, which is the same stack with a layer of HfO₂, less this stack's.", "check_against_measurements": "This method missed its check: for six elements, differences between mean shifts were 0.32 V off, where 0.25 was allowed and predicting no change gives 0.44. That supports a large change's direction, and not its size. The other quantities are unchecked. No measured shift was compared for Nb.", "limits": "There is no silicon channel, gate metal or fixed charge, and the layer was put at the interface by hand. The potentials have no explicit long-range electrostatics. PET-MAD's energies favour large dipoles more than r²SCAN's do, so it probably exaggerates differences between layers. The slab's free faces can set its gap. The melt's height is fixed by an assumed volume for each oxide, which the added thickness mostly repeats.", "note": "This is one small glass. Its step scatters from glass to glass by 0.6 to 1.2 V, depending on the layer, so only the mean of many is a prediction. A state's shares are as the DFT code divides it among the atoms, and another division would give other shares.", "zero_of_the_shifts": "The blank only adds HfO₂ to HfO₂, which should shift nothing, yet its vacuum step lies 0.26 ± 0.05 V from that of the stack with no layer, for an unknown cause. So the zero of these shifts is unsure by about that much, and those from the blank were mostly more negative than the measured ones. This layer's mean shift is negative from the blank and positive from the stack with no layer, so the calculation doesn't show which way it moves a threshold.", "threshold_shift_of_all_cells_V": {"mean": -0.23, "standard_error": 0.07, "cells": 128, "mean_from_the_stack_with_no_layer": 0.035}, "r2SCAN": {"vacuum_step_hafnia_less_silica_eV": 0.143, "slab_gap_eV": 1.834, "highest_filled_state_shares": {"O": 0.96, "Si": 0.0, "Hf": 0.04, "Nb": 0.0, "Mg": 0.0}, "lowest_empty_state_shares": {"O": 0.3, "Si": 0.02, "Hf": 0.0, "Nb": 0.67, "Mg": 0.0}, "threshold_shift_V": -1.965, "largest_force_left_eV_per_angstrom": 0.048, "dopants": {"Mg": {"effective_coordination_number": 4.7, "oxygen_bond_angstrom": 2.023, "share_of_its_oxygens_on_Si": 0.09, "share_of_its_oxygens_on_Hf": 0.91}, "Nb": {"effective_coordination_number": 4.68, "oxygen_bond_angstrom": 1.917, "share_of_its_oxygens_on_Si": 0.38, "share_of_its_oxygens_on_Hf": 0.62}}, "Si_O_Si_bridges": 41, "oxygens_on_one_Si": 14, "O_O_bonds": 0}, "structure_from_the_learned_potentials": {"cell_angstrom": [10.5, 10.5, 29.0], "elements": "O O Si O O O O O O Si Si Si Si O O Si O Si O O O Si Si O O Si O O Si O O O O Si O Si Si O O Si O O O O O O O O Si O O O Si O O O O Si Si Si Si O Si Si O O O O O Si O O Hf O O Hf O Hf Hf O O O Hf Hf O O Hf O Hf O Hf O O O Hf O Hf O O O O O Hf O O O O O O O O O O O O O O O O Hf O O Hf Hf O O O Hf O O Hf Hf O O O Hf O O Hf Hf O Hf Hf Hf O O Nb Nb O O O O Mg O Nb O Nb O Nb O Nb O O O O O Mg O O", "tags": "1100100101001000111011101110101010011110011010010110010101100001001110102121212121212111222222121111122122221112111121111112112222112222122121221111111111111111111111111", "positions_angstrom": [[1.234, 4.531, 12.415], [4.726, 8.684, 9.742], [0.344, 5.976, 6.015], [9.718, 9.804, 5.204], [4.342, 2.455, 10.255], [4.152, 6.838, 7.702], [7.251, 0.693, 5.088], [7.526, 5.526, 11.533], [0.529, 8.757, 7.322], [8.969, 8.327, 10.434], [0.458, 9.596, 8.695], [3.5, 6.407, 6.275], [5.92, 5.614, 11.486], [6.832, 5.11, 6.565], [0.654, 3.058, 7.747], [5.507, 4.121, 6.434], [6.997, 0.179, 9.495], [0.748, 9.478, 11.543], [7.86, 5.465, 8.963], [6.113, 8.684, 7.708], [1.005, 2.686, 10.359], [5.429, 3.407, 9.519], [8.656, 5.507, 10.372], [4.323, 5.068, 5.818], [8.488, 10.114, 14.274], [1.395, 5.036, 13.95], [5.694, 2.223, 12.543], [5.189, 3.599, 7.942], [0.275, 2.093, 9.025], [5.562, 2.706, 5.562], [5.362, 4.935, 12.857], [8.28, 10.356, 7.291], [8.084, 0.977, 11.611], [6.818, 10.139, 7.975], [4.544, 0.043, 5.172], [0.247, 3.535, 11.558], [4.224, 1.903, 11.776], [7.362, 8.213, 10.395], [9.44, 9.261, 9.226], [5.759, 1.071, 5.725], [3.595, 9.379, 7.322], [5.366, 7.107, 11.607], [6.886, 2.787, 9.886], [9.48, 6.137, 6.945], [9.686, 4.337, 10.632], [8.721, 3.647, 7.296], [3.735, 7.748, 5.313], [1.319, 9.153, 10.023], [0.486, 8.895, 5.688], [9.213, 1.86, 9.415], [9.556, 6.835, 10.333], [1.92, 6.02, 6.493], [4.563, 8.34, 8.126], [9.795, 3.886, 18.053], [1.916, 9.595, 5.244], [5.307, 4.867, 10.214], [0.292, 7.362, 5.119], [5.844, 8.489, 10.93], [6.015, 2.35, 14.155], [8.717, 0.44, 5.82], [3.476, 9.358, 5.694], [0.119, 4.393, 5.536], [10.071, 3.192, 6.531], [7.81, 1.476, 10.065], [9.642, 1.796, 5.818], [0.574, 0.648, 8.318], [6.158, 9.516, 12.181], [3.107, 2.537, 12.769], [3.813, 0.36, 11.884], [8.234, 5.179, 7.432], [0.778, 0.548, 11.832], [5.866, 0.78, 7.321], [6.565, 5.838, 22.385], [10.008, 0.315, 20.209], [4.816, 6.952, 22.094], [8.233, 4.627, 19.646], [6.564, 4.465, 23.857], [6.314, 7.457, 17.51], [1.317, 3.175, 23.485], [9.74, 8.832, 18.236], [3.067, 4.466, 23.856], [2.964, 3.978, 18.399], [8.316, 8.425, 23.481], [1.308, 9.9, 19.803], [1.318, 9.68, 21.898], [9.859, 6.992, 16.06], [6.554, 1.809, 18.843], [9.725, 8.915, 11.756], [3.065, 5.838, 22.383], [3.065, 9.715, 23.857], [10.066, 0.592, 22.381], [10.066, 4.468, 23.858], [3.066, 2.025, 23.912], [6.566, 7.274, 23.91], [1.34, 4.781, 19.566], [1.317, 4.429, 21.901], [9.914, 1.872, 18.538], [10.001, 5.518, 20.227], [5.469, 3.512, 15.101], [4.723, 2.464, 19.45], [0.751, 5.92, 17.814], [8.314, 4.43, 21.902], [8.316, 3.174, 23.485], [1.772, 8.246, 18.871], [10.066, 2.026, 23.909], [3.065, 7.274, 23.908], [4.816, 1.703, 22.095], [10.066, 7.277, 23.909], [6.56, 3.774, 18.321], [3.031, 5.619, 20.282], [1.136, 0.663, 18.169], [8.314, 9.679, 21.897], [5.876, 6.065, 15.693], [8.255, 0.439, 18.174], [5.605, 0.736, 14.494], [3.262, 1.112, 16.914], [8.315, 6.954, 22.094], [1.062, 2.766, 19.544], [6.695, 0.39, 20.258], [9.71, 2.622, 14.664], [2.887, 0.512, 20.18], [9.708, 1.452, 16.439], [8.963, 9.854, 16.453], [6.565, 0.589, 22.385], [2.323, 7.676, 16.22], [4.837, 8.916, 16.91], [10.065, 9.718, 23.851], [1.317, 8.425, 23.481], [4.815, 9.676, 21.9], [1.317, 1.706, 22.094], [8.175, 9.611, 19.774], [2.863, 2.007, 18.752], [4.817, 4.427, 21.899], [6.567, 2.025, 23.911], [6.566, 9.716, 23.856], [4.816, 8.422, 23.484], [1.02, 1.605, 14.58], [8.316, 1.705, 22.094], [3.065, 0.589, 22.385], [2.225, 0.754, 13.164], [1.315, 6.954, 22.093], [4.739, 4.705, 19.498], [10.065, 5.84, 22.385], [4.817, 3.174, 23.483], [3.011, 10.034, 14.802], [0.412, 9.349, 15.978], [0.73, 7.819, 17.341], [9.55, 5.28, 16.678], [7.016, 8.193, 19.174], [5.9, 1.037, 17.104], [5.022, 6.08, 18.15], [6.556, 5.462, 20.298], [1.398, 0.559, 16.177], [8.335, 2.6, 19.65], [2.402, 8.094, 14.415], [8.447, 4.08, 15.661], [4.654, 0.051, 16.172], [7.626, 2.095, 14.145], [7.276, 0.244, 13.115], [1.764, 8.996, 12.744], [4.64, 5.438, 14.48], [3.981, 7.212, 14.017], [7.456, 8.67, 16.346], [0.305, 4.394, 14.996], [1.251, 6.657, 13.912], [2.876, 4.788, 14.631], [6.676, 4.432, 16.528], [9.903, 2.792, 12.706], [8.011, 5.87, 17.69]]}, "structure_after_r2SCAN": {"cell_angstrom": [10.5, 10.5, 29.0], "elements": "O O Si O O O O O O Si Si Si Si O O Si O Si O O O Si Si O O Si O O Si O O O O Si O Si Si O O Si O O O O O O O O Si O O O Si O O O O Si Si Si Si O Si Si O O O O O Si O O Hf O O Hf O Hf Hf O O O Hf Hf O O Hf O Hf O Hf O O O Hf O Hf O O O O O Hf O O O O O O O O O O O O O O O O Hf O O Hf Hf O O O Hf O O Hf Hf O O O Hf O O Hf Hf O Hf Hf Hf O O Nb Nb O O O O Mg O Nb O Nb O Nb O Nb O O O O O Mg O O", "tags": "1100100101001000111011101110101010011110011010010110010101100001001110102121212121212111222222121111122122221112111121111112112222112222122121221111111111111111111111111", "positions_angstrom": [[1.103, 4.472, 12.422], [4.679, 8.665, 9.73], [0.344, 5.976, 6.015], [9.718, 9.804, 5.204], [4.263, 2.433, 10.212], [4.152, 6.838, 7.702], [7.251, 0.693, 5.088], [7.474, 5.495, 11.536], [0.529, 8.757, 7.322], [8.912, 8.303, 10.39], [0.458, 9.596, 8.695], [3.5, 6.407, 6.275], [5.863, 5.568, 11.483], [6.832, 5.11, 6.565], [0.654, 3.058, 7.747], [5.507, 4.121, 6.434], [6.978, 0.16, 9.491], [0.657, 9.435, 11.524], [7.824, 5.459, 8.951], [6.113, 8.684, 7.708], [0.946, 2.665, 10.369], [5.385, 3.376, 9.518], [8.6, 5.489, 10.371], [4.323, 5.068, 5.818], [8.327, 9.974, 14.235], [1.215, 4.954, 13.968], [5.572, 2.136, 12.487], [5.189, 3.599, 7.942], [0.243, 2.084, 9.022], [5.562, 2.706, 5.562], [5.258, 4.871, 12.817], [8.28, 10.356, 7.291], [8.02, 0.929, 11.611], [6.818, 10.139, 7.975], [4.544, 0.043, 5.172], [0.134, 3.483, 11.557], [4.101, 1.841, 11.717], [7.307, 8.179, 10.344], [9.427, 9.237, 9.198], [5.759, 1.071, 5.725], [3.595, 9.379, 7.322], [5.322, 7.064, 11.587], [6.839, 2.756, 9.901], [9.48, 6.137, 6.945], [9.611, 4.298, 10.601], [8.721, 3.647, 7.296], [3.735, 7.748, 5.313], [1.286, 9.121, 10.023], [0.486, 8.895, 5.688], [9.175, 1.832, 9.397], [9.507, 6.811, 10.322], [1.92, 6.02, 6.493], [4.563, 8.34, 8.126], [9.558, 3.698, 17.998], [1.916, 9.595, 5.244], [5.269, 4.839, 10.196], [0.292, 7.362, 5.119], [5.796, 8.438, 10.904], [5.826, 2.225, 14.111], [8.717, 0.44, 5.82], [3.476, 9.358, 5.694], [0.119, 4.393, 5.536], [10.071, 3.192, 6.531], [7.778, 1.457, 10.076], [9.642, 1.796, 5.818], [0.574, 0.648, 8.318], [6.049, 9.474, 12.134], [3.003, 2.474, 12.74], [3.665, 0.306, 11.798], [8.234, 5.179, 7.432], [0.685, 0.507, 11.8], [5.866, 0.78, 7.321], [6.159, 5.58, 22.308], [9.645, 0.102, 20.136], [4.41, 6.693, 22.016], [7.862, 4.416, 19.596], [6.158, 4.206, 23.78], [6.019, 7.285, 17.449], [0.912, 2.916, 23.408], [9.573, 8.672, 18.183], [2.661, 4.207, 23.778], [2.587, 3.752, 18.335], [7.911, 8.166, 23.403], [0.946, 9.675, 19.731], [0.913, 9.421, 21.821], [9.618, 6.854, 16.042], [6.245, 1.63, 18.765], [9.627, 8.896, 11.724], [2.659, 5.58, 22.305], [2.66, 9.456, 23.78], [9.66, 0.333, 22.304], [9.66, 4.209, 23.78], [2.661, 1.766, 23.834], [6.161, 7.016, 23.832], [0.962, 4.53, 19.521], [0.912, 4.17, 21.824], [9.612, 1.679, 18.477], [9.623, 5.317, 20.145], [5.262, 3.39, 15.04], [4.413, 2.287, 19.359], [0.497, 5.748, 17.767], [7.909, 4.171, 21.825], [7.911, 2.916, 23.407], [1.553, 8.047, 18.827], [9.66, 1.768, 23.832], [2.66, 7.015, 23.83], [4.41, 1.444, 22.017], [9.66, 7.019, 23.831], [6.284, 3.586, 18.237], [2.654, 5.399, 20.195], [0.837, 0.46, 18.104], [7.909, 9.42, 21.82], [5.706, 5.947, 15.614], [7.97, 0.233, 18.077], [5.408, 0.626, 14.424], [3.016, 0.911, 16.895], [7.91, 6.695, 22.016], [0.731, 2.517, 19.515], [6.328, 0.168, 20.145], [9.536, 2.514, 14.638], [2.518, 0.285, 20.124], [9.49, 1.265, 16.35], [8.749, 9.629, 16.41], [6.16, 0.33, 22.307], [2.181, 7.532, 16.192], [4.616, 8.797, 16.868], [9.66, 9.459, 23.773], [0.912, 8.166, 23.404], [4.41, 9.418, 21.822], [0.912, 1.447, 22.017], [7.831, 9.435, 19.716], [2.541, 1.786, 18.72], [4.411, 4.168, 21.822], [6.161, 1.766, 23.833], [6.161, 9.457, 23.778], [4.411, 8.164, 23.406], [0.872, 1.512, 14.54], [7.91, 1.447, 22.016], [2.66, 0.33, 22.308], [2.117, 0.694, 13.146], [0.91, 6.696, 22.015], [4.358, 4.521, 19.4], [9.659, 5.581, 22.308], [4.411, 2.915, 23.406], [2.864, 9.923, 14.744], [0.237, 9.156, 15.895], [0.554, 7.639, 17.286], [9.304, 5.142, 16.661], [6.766, 7.952, 19.109], [5.679, 0.939, 16.979], [4.716, 5.877, 18.028], [6.17, 5.234, 20.217], [1.135, 0.406, 16.13], [8.027, 2.388, 19.573], [2.221, 7.982, 14.399], [8.244, 3.944, 15.597], [4.424, -0.082, 16.106], [7.446, 1.981, 14.122], [7.16, 0.176, 13.084], [1.624, 8.92, 12.732], [4.468, 5.318, 14.428], [3.794, 7.088, 13.967], [7.238, 8.465, 16.301], [0.12, 4.279, 14.981], [1.04, 6.572, 13.913], [2.694, 4.695, 14.631], [6.468, 4.286, 16.476], [9.759, 2.738, 12.678], [7.728, 5.684, 17.621]]}, "run_times": ["melt and quench of 2 cells with the learned potential PET-MAD, 64 runs (169 atoms): 3,470 to 7,090 s each on 4 vCPUs (AMD EPYC, Intel Xeon).", "r²SCAN relaxation, 128 runs (169 atoms): 114 to 1,054 s each on 16 vCPUs (AMD EPYC, Intel Xeon).", "HSE06 single point, 4 runs (169 atoms): 475 to 845 s each on 16 vCPUs (AMD EPYC, Intel Xeon)."]}